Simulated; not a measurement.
{"property": "energy of a planar fault", "host": "Pd", "host_structure": "fcc", "fault": "intrinsic stacking fault on (1 1 1)", "condition": "−3% of normal strain", "series": ["The intrinsic stacking fault on (1 1 1) in fcc Pd, by normal strain"], "definition": "The energy is the excess over the perfect crystal, for each unit of the fault's area. The strain lies along the normal, with the plane's lattice held. Every functional's energy is at r²SCAN's constant normal stress, and counts the work done against that, which is most of the strain's effect, so their agreement on it says little.", "method": "r²SCAN, with plane waves and PAW, in a periodic cell of 11 atoms with no vacuum, and one fault in its 24 Å. The stacking defines the structure, so none was searched for. The atoms and the cell relaxed along the normal, keeping the threefold symmetry. The plane waves faded out smoothly about a cutoff of 390 eV, with Gaussian smearing of 0.2 eV, and energies are taken to zero width. It was relaxed on 22×22×3 k-points, and its energy is on 40×40×5. r²SCAN gives the perfect crystal a moment of up to 0.39 μB an atom, though it isn't a magnet, so every run was without spin. PBEsol, RPBE and LDA repeated it as single points on r²SCAN's structures, at 360, 360 and 360 eV. The structures were scaled by 0.992 for PBEsol, 1.018 for RPBE and 0.982 for LDA, which brings the pure host to that functional's own volume. There is no spin–orbit coupling, and no vibration or temperature. Neighbours are listed out to 3.37 Å, or to 1.22 times the nearest one's distance if that is more.", "known_errors": "Against measured intrinsic faults in eight fcc metals, three of them from compilations, the median error was 7% (11 mJ/m²) in r²SCAN, 9% in PBEsol and 21% in RPBE. Other stackings weren't checked, nor any hcp metal but Co. Cells half as long again moved 14 faults' energies by 1.2 mJ/m² (0.5%) on average, and at most by 9 (2.5%). A metal's expansion is an estimate, corrected by the finer mesh's stress and a guessed stiffness, and can differ by 0.05 Å from its relaxed structure's. The effect of strain or of carriers hasn't been checked against measurements.", "fault_energy_mJ_per_m2": {"r2SCAN": 204, "PBEsol": 205, "RPBE": 167, "LDA": 220}, "agreement": "The methods agree on the sign. They span 53, or 27% of their mean size.", "at_the_fault_r2SCAN": {"energy_for_each_cell_of_the_plane_meV": 84.4, "area_of_that_cell_ang2": 6.62, "on_the_coarser_mesh_mJ_per_m2": 199, "expansion_along_the_normal_ang": 0.04, "layers_by_cubic_or_hexagonal_stacking": "ccccchhcccc", "nearest_inequivalent_atoms": [{"element": "Pd", "height_ang": -5.49, "stacking": "cubic", "neighbours_ang": "6 Pd at 2.708, 6 Pd at 2.765", "bader_charge_e": 0.0}, {"element": "Pd", "height_ang": -3.31, "stacking": "cubic", "neighbours_ang": "3 Pd at 2.707, 3 Pd at 2.717, 6 Pd at 2.765", "bader_charge_e": 0.0}, {"element": "Pd", "height_ang": -1.11, "stacking": "hexagonal", "neighbours_ang": "3 Pd at 2.717, 3 Pd at 2.728, 6 Pd at 2.765", "bader_charge_e": -0.01}]}, "perfect_crystal_r2SCAN": {"space_group": "Fm-3m (225)", "unstrained_cell_to_which_the_indices_refer": {"a_ang": 3.91, "b_ang": 3.91, "c_ang": 3.91, "alpha": 90.0, "beta": 90.0, "gamma": 90.0}, "bulk_modulus_at_fixed_shape_and_sites_GPa": 184, "stress_xx_yy_zz_GPa_tension_positive": [-4.7, -4.7, -9.5], "atoms": [{"element": "Pd", "neighbours_ang": "6 Pd at 2.710, 6 Pd at 2.765", "bader_charge_e": 0.0}]}, "structure_r2SCAN": {"space_group": "P-3m1 (164)", "cell_ang": [[2.765, 0.0, 0.0], [1.382, 2.394, 0.0], [0.0, 0.0, 24.12]], "atoms_ang": ["Pd 0.000 0.000 -0.016", "Pd 2.765 1.596 2.174", "Pd 1.382 0.798 4.364", "Pd 0.000 0.000 6.553", "Pd 2.765 1.596 8.739", "Pd 1.382 0.798 10.938", "Pd 2.765 1.596 13.151", "Pd 1.382 0.798 15.350", "Pd 0.000 0.000 17.536", "Pd 2.765 1.596 19.725", "Pd 1.382 0.798 21.915"]}, "run_times": ["r²SCAN relaxation of the perfect crystal, in the DFT code (1 atoms): 13 s on 8 vCPUs (AMD EPYC).", "r²SCAN relaxation of a fault, with single points of it and of the perfect crystal, in the DFT code (11 atoms): 219 s on 16 vCPUs (AMD EPYC 9755).", "PBEsol search for the perfect crystal's volume, in the DFT code (1 atoms): 3 s on 8 vCPUs (AMD EPYC).", "PBEsol single points on r²SCAN's structures, in the DFT code (11 atoms): 47 s on 16 vCPUs (AMD EPYC 9755).", "RPBE search for the perfect crystal's volume, in the DFT code (1 atoms): 6 s on 8 vCPUs (AMD EPYC).", "RPBE single points on r²SCAN's structures, in the DFT code (11 atoms): 55 s on 16 vCPUs (AMD EPYC 9755).", "LDA search for the perfect crystal's volume, in the DFT code (1 atoms): 5 s on 8 vCPUs (AMD EPYC).", "LDA single points on r²SCAN's structures, in the DFT code (11 atoms): 49 s on 16 vCPUs (AMD EPYC 9755)."]}